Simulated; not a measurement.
{"formula": "NbS2", "space_group": "P-6m2", "property": "a calculation that gave no result", "of": {"calculation": "magnetocrystalline anisotropy", "settings": {"functional": "r2SCAN", "self-consistent": true}}, "method": {"name": "magnetocrystalline anisotropy, for the crystal as relaxed in r²SCAN+rVV10", "program": "dft"}, "notes": ["The remaining notes are on the crystal's structure and ground state.", "r²SCAN+rVV10 can choose the wrong magnetic order, or give one to a crystal that really has none."], "caution": "The crystal's structure or ground state is in some doubt; see the notes after the results.", "structure": {"cell": {"a": 3.339, "c": 6.683}, "sites": [["Nb", "1a", 0, 0, 0], ["S", "2h", "1/3", "2/3", 0.2334]], "relaxed_in": "r²SCAN+rVV10", "starting_structure": "a calculated one from the Alexandria database"}, "ground_state": {"method": "r²SCAN+rVV10", "program": "dft", "energy_above_hull_meV_per_atom": 28, "magnetic_order": "antiferromagnetic", "kind_of_order_is_decided_in_this_method": false}, "notes_on_the_results": {"notes": ["The anisotropy is not settled, since with spin–orbit coupling it is left with under 0.1 eV of gap. The finest k-mesh has 162 points, with a smearing of 0.1 eV.", "The remaining notes are on the crystal's structure and ground state.", "The crystal lies 28 meV per atom above another structure of this formula, one from the Materials Project in space group P6_3/mmc.", "The magnetic order is undecided, since the lowest states are too close to rank with confidence.", "In its magnetic order, a distortion shifts atoms by up to 0.01 Å, which is averaged out in the structure that is given.", "Calculated moments can open a gap as narrow as this crystal's in one that is really a metal, as r²SCAN's do in TaSe₂, though a real gap may also be wider."]}, "run_times": {"this_calculation": ["r²SCAN single point with force-theorem magnetic anisotropy, stopped by an error (12 atoms, 162 k-points, spin-polarised): 55 s on 16 vCPUs (AMD EPYC).", "r²SCAN single point (12 atoms, 162 k-points, spin-polarised): 26 s on 16 vCPUs (Intel Xeon).", "pymatgen, Ewald sums of magnetic dipoles: 1 s on 4 vCPUs (AMD EPYC).", "r²SCAN+SOC single point (12 atoms, 162 k-points): 47 s on 16 vCPUs (AMD EPYC).", "Together these used 34 vCPU-minutes."]}}